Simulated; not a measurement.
{"series": "Ca on Ta's site in different crystals", "what_changes": "the host, in order of its band gap", "about": "These values are gathered from the members' own records, and the series may have further members that aren't given here. A pair of members is compared in the methods that have both. The methods disagree on it if two put it in opposite orders, each by more than any stated margin, and it's otherwise too close to tell if one is within that margin. Signs are counted likewise. A percentage is null where the mean size is within the margin. Agreement between methods doesn't show that they're right.", "quantities": [{"quantity": "the donor level, at which it stops being positive, in eV below the conduction-band bottom", "methods_and_checks": ["Each member is one guest atom in a supercell at one k-point, corrected for the cell's size, and usually by a larger cell in r²SCAN, which in narrow gaps has four. With VASP its structures were searched for in PBEsol and relaxed in r²SCAN, with rVV10 where that is named. The hybrids HSE06 and DD-RSH-CAM, in our DFT code, start mainly from those and from each other's, and r²SCAN's levels are set against HSE06's band edges, so the three aren't independent. Spin–orbit coupling is left out. Where an element has several sites, members may be on different ones. A value that isn't settled is left out, and the members' own records have further doubts. On 104 measured levels r²SCAN was 14% of the gap off on average, which passed our mark. It missed on 3d metals on a site and in Ge. On 105 measured levels HSE06 was 13% of the gap off on average, which passed our mark. It missed on 3d metals on a site, on interstitials and in Ge. On 98 measured levels DD-RSH-CAM was 16% of the gap off on average, which passed our mark. It missed on 3d metals on a site, on interstitials, in Ge, on single acceptors, on interstitial hydrogen and on 3d metals. The tests of the method as it's run here weren't blind: the calculation, and our rules for which values count, were refined after results on those cases had been seen, though nothing was fitted to them. In earlier blind tests against measurement, all three passed our mark on hydrogen and missed it on single donors, and r²SCAN passed it on 3d metals and missed it on single acceptors. A level in the gap is never negative, so the tally of signs says nothing here."], "members": [{"member": "Ta3N5 (Cmcm)", "note": "It isn't settled in HSE06 and DD-RSH-CAM.", "r²SCAN": 1.35}, {"member": "Ta2O5 (C2/c)", "note": "None is counted, though there may be one, in each method."}, {"member": "LiTaO3 (R3c)", "note": "It is (+1/−2) in r²SCAN and DD-RSH-CAM. It is (+1/−3) in HSE06. It rests on a trapped carrier's orbital in r²SCAN.", "r²SCAN": 4.03, "HSE06": 3.83, "DD-RSH-CAM": 4.13}]}, {"quantity": "formation energy from the elements at 0 K, with the Fermi level in mid-gap, in eV", "methods_and_checks": ["The guest comes from its element at 0 K, and any atom that it replaces returns to its own, so no compound limits their chemical potentials. The Fermi level is in the middle of HSE06's gap, and each method has its own lowest charge there. The elements have r²SCAN's structures and magnetic orders in each method, but for weak moments and moves worth under 0.05 eV, and any change that r²SCAN found in a larger supercell is added in each. Unless it's noted otherwise, the r²SCAN and rev-vdW-DF2 values are VASP's, shifted by our DFT code's difference from it on single points in r²SCAN. The HSE06 value comes from the same code and supercells as its levels, with no dispersion forces. The rev-vdW-DF2 value comes from single points in VASP on r²SCAN's structures and spins, at each charge within 0.5 eV of the lowest in r²SCAN. HSE06's and rev-vdW-DF2's formation energies haven't been checked against measurements."], "members": [{"member": "Ta3N5 (Cmcm)", "r²SCAN": 3.57, "rev-vdW-DF2": 2.98}, {"member": "Ta2O5 (C2/c)", "note": "HSE06's value rests on elemental Ta, and a hybrid is poorly suited to a metal with partly filled d bands.", "r²SCAN": 4.4, "HSE06": 4.68, "rev-vdW-DF2": 4.0}, {"member": "LiTaO3 (R3c)", "note": "HSE06's value rests on elemental Ta, and a hybrid is poorly suited to a metal with partly filled d bands.", "r²SCAN": 4.75, "HSE06": 4.96, "rev-vdW-DF2": 4.36}], "agreement": {"margin": 0.1, "all methods": {"on_each_member's_sign": {"agree": 3, "disagree": 0}, "on_each_pair's_order": {"agree": 3, "disagree": 0}}, "rev-vdW-DF2 against r²SCAN": {"on_each_member's_sign": {"agree": 3, "disagree": 0}, "on_each_pair's_order": {"agree": 3, "disagree": 0}, "mean_difference": -0.46, "mean_absolute_difference_as_percent_of_the_mean_size": 10.8, "mean_absolute_difference_in_changes_between_members_as_percent_of_their_mean_size": 16.9}, "HSE06 against r²SCAN": {"on_each_member's_sign": {"agree": 2, "disagree": 0}, "on_each_pair's_order": {"agree": 1, "disagree": 0}, "mean_difference": 0.245, "mean_absolute_difference_as_percent_of_the_mean_size": 5.4, "mean_absolute_difference_in_changes_between_members_as_percent_of_their_mean_size": 20.0}}}]}